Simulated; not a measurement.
{"material": "amorphous In₇₅Zn₁₉Sn₆ oxide", "nominal_atomic_percent": {"In": 30.8, "O": 58.93, "Sn": 2.46, "Zn": 7.8}, "how_its_cells_were_made": "The learned potential PET-MAD-S 1.6 cooled 6 melts of about 97 atoms (starting temperature 3200 to 3600 K) at 75 to 650 K/ps, with its pressure corrected to DFT's, to 45% of their starting temperature, and then to 300 K in a few ps. VASP, in r²SCAN+rVV10 without spin, then relaxed each glass's atoms and volume at 0 K. Springs kept the hot anions from pairing. So fast a quench leaves more disorder than a real glass has, and the composition may really crystallise or unmix.", "cell": "Number 6 of 6. One cell's values scatter about the glass's.", "atoms_in_the_cell": {"In": 30, "O": 57, "Sn": 2, "Zn": 8}, "structure": {"method": "A learned potential's quench, last relaxed in r²SCAN+rVV10 by our DFT code.", "cubic_cell_side_angstrom": 10.768, "positions_angstrom": {"In": [[4.77, 1.16, 5.23], [1.39, 9.88, 2.9], [9.83, 1.55, 4.72], [4.71, 4.39, 3.54], [6.73, 3.44, 10.39], [9.6, 4.46, 6.01], [8.42, 4.0, 2.73], [9.4, 9.66, 7.59], [7.26, 6.68, 1.5], [0.97, 0.31, 9.03], [7.49, 1.34, 7.57], [10.64, 8.5, 0.05], [4.07, 2.41, 8.42], [9.95, 7.24, 3.42], [3.55, 5.56, 6.54], [4.82, 9.33, 2.98], [2.99, 8.13, 8.6], [9.72, 3.03, 9.0], [6.43, 6.71, 4.6], [2.75, 7.01, 3.4], [2.11, 10.45, 5.81], [5.45, 5.92, 9.07], [8.05, 9.65, 4.49], [6.82, 9.19, 10.38], [1.08, 2.41, 1.12], [5.51, 9.32, 7.37], [3.47, 10.39, 0.13], [3.43, 4.44, 0.52], [0.52, 7.62, 6.23], [1.14, 4.37, 3.74]], "O": [[10.75, 5.93, 4.99], [3.49, 6.33, 10.0], [8.69, 0.31, 6.18], [0.15, 6.53, 10.2], [3.43, 10.75, 4.03], [9.15, 5.82, 2.0], [0.18, 1.8, 7.79], [9.62, 8.49, 5.25], [3.94, 5.75, 2.04], [1.44, 4.16, 10.67], [7.88, 1.83, 9.54], [1.92, 6.68, 7.47], [4.62, 2.93, 10.54], [4.63, 7.63, 4.14], [10.56, 1.67, 10.5], [8.77, 4.43, 10.29], [1.03, 6.17, 2.53], [9.9, 10.05, 9.62], [6.16, 10.6, 4.04], [8.58, 0.57, 3.29], [5.8, 8.22, 1.27], [3.06, 1.63, 6.4], [7.96, 5.75, 5.69], [8.38, 7.68, 10.6], [7.56, 10.6, 0.91], [1.69, 8.45, 4.58], [3.5, 9.49, 7.03], [8.31, 3.24, 7.26], [7.34, 2.68, 1.53], [4.69, 7.1, 7.56], [5.53, 0.96, 7.15], [6.8, 8.51, 5.92], [5.25, 2.35, 3.57], [4.79, 9.19, 9.6], [3.07, 8.71, 1.87], [8.56, 3.19, 4.58], [2.89, 5.17, 4.59], [10.58, 8.82, 2.07], [6.61, 5.22, 3.01], [4.92, 0.32, 1.6], [10.35, 4.88, 8.06], [5.33, 4.94, 5.56], [7.33, 9.84, 8.39], [2.71, 3.24, 2.39], [6.14, 5.42, 0.17], [0.7, 0.39, 4.4], [7.8, 7.86, 3.3], [10.55, 3.47, 2.36], [0.44, 3.18, 5.32], [7.37, 6.21, 8.28], [9.69, 7.59, 7.83], [2.88, 1.03, 9.44], [0.75, 9.69, 7.26], [5.68, 3.88, 8.32], [2.74, 4.05, 7.83], [2.03, 0.57, 1.49], [1.82, 9.22, 10.01]], "Sn": [[6.78, 0.99, 2.39], [9.11, 6.17, 9.28]], "Zn": [[1.56, 2.8, 6.82], [3.56, 1.48, 2.58], [4.15, 7.32, 0.78], [6.82, 4.48, 6.8], [8.96, 0.68, 0.02], [0.08, 5.29, 1.01], [8.08, 7.33, 6.77], [1.4, 5.27, 8.9]]}}, "density": {"method": "The volume that VASP's r²SCAN+rVV10 gave after the learned potential's quench.", "known_error": "It was 4% from the measured density (root mean square) in 45 oxide glasses and dense films.", "g_per_cm3": 6.81}, "thermal_conductivity": {"method": "Calculated by the harmonic theory of Allen and Feldman, in r²SCAN+rVV10 without spin, by our plane-wave PAW DFT code. That relaxed the cell's atoms again at its volume, to 0.003 eV/Å, and found its force constants by perturbation theory, at 500 eV and Γ. They were interpolated to 4×4×4 wavevectors, with the long-ranged forces of the Born charges. A mode's diffusivity sums its couplings to the others by the heat flux, and we gave that sum's delta function a Gaussian's standard deviation of 1 meV, which is four spacings of the lower half of the modes. The modes have Bose–Einstein statistics, and the structure is frozen at every temperature. Anharmonicity, the long free paths of sound waves, any electrons' heat and a film's interfaces are left out.", "known_error": "It usually reads low, and it failed its check on films. For about 55 bulk oxide glasses at room temperature, it gave a median 0.8 of the measured value, and 0.65 to 1.1 for eight in ten. About a quarter of those were measured as diffusivities, which we multiplied by our own heat capacities. For 19 oxide and nitride films the median was 0.8 too, but that range was 0.5 to 1.6, and it predicted the changes between one laboratory's films no better than assuming none. In–Zn and In–Ga–Zn oxides read 0.45 to 0.75, and no oxide of Hf or Zr could be checked. Other temperatures are nearly unchecked, and the cold values can be much lower still, as Si₃N₄'s was at 100 K.", "at_300_k_w_per_m_k": 0.848, "along_x_y_and_z_at_300_k_w_per_m_k": [0.881, 0.812, 0.85], "by_temperature_w_per_m_k": {"100 K": 0.481, "150 K": 0.631, "200 K": 0.733, "250 K": 0.801, "300 K": 0.848, "400 K": 0.902, "500 K": 0.931, "600 K": 0.948}}, "dielectric_response": {"method": "Perturbation theory in r²SCAN+rVV10 by our DFT code, on a shifted 2×2×2 mesh, with the ions' part from the harmonic modes at Γ. One soft mode can dominate that part in a cell.", "known_error": "These weren't themselves checked against measurements. In 356 oxide cells both constants were a median 2% above those of a method in VASP, whose static constant erred by about 25% against measured oxides. That one was 1.6 to 1.8 times too high for five of nine films with much La or Zr, and only 0.4 to 0.6 of the four highest measured constants, those of Nb₂O₅, SrTa₂O₆, LaLuO₃ and a bismuth borate.", "electronic_dielectric_constant": 4.54, "static_dielectric_constant": 14.7, "mean_born_charges_e": {"In": 3.26, "O": -2.16, "Sn": 4.08, "Zn": 2.15}}, "notes_on_the_results": {"remarks": ["3 of the 6 melts showed Bragg peaks at first, and ended amorphous only when cooled again, faster."]}, "run_times": ["r²SCAN+rVV10 relaxation, perturbation theory with a field and Allen–Feldman sums in our DFT code (97 atoms): 580 s on 16 vCPUs (AMD EPYC)."]}